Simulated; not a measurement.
{"formula": "Er(ClO4)3·H2O", "space_group": "P-1", "property": "refractive index and optical absorption", "method": {"name": "r²SCAN by independent particles, moved to HSE06's gap, without excitons, local fields, phonons or spin–orbit coupling", "program": "our DFT code", "known_error": "We have no test with 4f electrons held in the core, and in our tests on 54 other crystals with direct gaps over 1.2 eV, it missed the refractive index measured below the gap by 3% on average."}, "notes": ["The 4f electrons of Er are held in the core, so every transition from or to them is missing, and the real crystal can absorb light below these onsets.", "The onsets share the error of HSE06's gap. In our tests on 19 crystals other than halides to which it gave over 6 eV, HSE06 missed the measured gap, mostly an edge of absorption, by 0.65 eV on average, and was usually too narrow.", "Coordinates of k are in the reciprocal axes of the conventional cell.", "The remaining notes are on the crystal's structure and ground state.", "Er is calculated as trivalent, with its 4f electrons held in the core, so their moment and levels are left out. Its PAW file is pslibrary's, regenerated with an added f projector that was set by agreement with VASP.", "The gap in r²SCAN is usually too narrow, but the 4f levels that are left out, above all Pr's and Tb's, can really lie inside a wide gap, and make the real one narrower still."], "values": {"refractive_index_at_long_wavelengths": 1.62, "electronic_permittivity": 2.61, "refractive_index_at_589_nm": 1.63, "refractive_index_at_589_nm_by_polarisation": {"at 47° from a": 1.62, "at 18° from b": 1.63, "at 46° from a": 1.64}, "birefringence_at_long_wavelengths": 0.015, "birefringence_at_589_nm": 0.015, "abbe_number": 70, "onset_of_direct_absorption_at_1_per_μm_eV": 7.71, "onset_above_band_gap_eV": 0.04, "onset_of_direct_absorption_at_10_per_μm_eV": 7.96, "direct_absorption_at_589_nm_per_μm": 0, "efficiency_of_an_ideal_solar_cell_0.5_μm_thick_by_direct_absorption_percent": 0.0}, "structure": {"cell": {"a": 6.668, "b": 8.047, "c": 9.441, "alpha": 76.76, "beta": 75.51, "gamma": 78.6}, "sites": [["Er", "2i", 0.1408, 0.1816, 0.1864], ["H", "2i", 0.1988, 0.4762, 0.301], ["H", "2i", 0.3321, 0.3135, 0.3772], ["Cl", "2i", 0.2086, 0.4114, 0.8044], ["Cl", "2i", 0.2793, 0.8336, 0.4866], ["Cl", "2i", 0.2953, 0.8208, 0.985], ["O", "2i", 0.0636, 0.5596, 0.8542], ["O", "2i", 0.1074, 0.3272, 0.7311], ["O", "2i", 0.1101, 0.8771, 0.9221], ["O", "2i", 0.1686, 0.8567, 0.6375], ["O", "2i", 0.201, 0.7057, 0.4433], ["O", "2i", 0.23, 0.3518, 0.3145], ["O", "2i", 0.2561, 0.2932, 0.9402], ["O", "2i", 0.2743, 0.9199, 0.1007], ["O", "2i", 0.2387, 1.0012, 0.3885], ["O", "2i", 0.3167, 0.6423, 0.0469], ["O", "2i", 0.397, 0.4668, 0.7154], ["O", "2i", 0.4984, 0.7965, 0.4825], ["O", "2i", 0.4739, 0.8631, 0.8667]], "relaxed_in": "r²SCAN", "starting_structure": "a calculated one from the Materials Project"}, "ground_state": {"method": "r²SCAN", "program": "our DFT code", "energy_above_hull_meV_per_atom": 96, "magnetic_order_without_4f_moments": "none"}, "notes_on_the_results": {"notes": ["Every transition is moved up by 1.30 eV, which makes the least direct gap 7.68 eV, as in HSE06. That is also its band gap, to within 0.02 eV.", "The transition across r²SCAN's least direct gap, at a point near k = (−0.22, 0.05, 0.13), is weak: its Kane energy 2|p|²/m is 0.08 eV, as a mean over polarisations. That is summed over the 2 transitions within about 0.03 eV of the lowest. The first transition at that point whose mean Kane energy is 1 eV or more lies 1.16 eV higher.", "Some polarisation reaches 1 per μm at 7.69 eV, and at 7.78 eV all of them do, a spread of 0.09 eV. The first polarisation lies at 41° from a and the last at 34° from c, 89° apart.", "Up to 15 eV, the mean ε₂, smoothed by 0.1 eV, has peaks of 4.7 at 10.7 eV and 2.8 at 12.7 eV."]}, "run_times": {"this_property": ["Our DFT code, HSE06 single point with band energies (38 atoms, 12 k-points, bands at 8 k-points): 5.5 min on 16 vCPUs (AMD EPYC).", "Our DFT code, r²SCAN single point with independent-particle optics (38 atoms, 45 k-points, 234 bands, k·p interpolation between the k-points): 56 s on 16 vCPUs (AMD EPYC).", "Our DFT code, r²SCAN single point with independent-particle optics (38 atoms, 45 k-points, 1 k-point for the optics, 84 empty bands): 32 s on 16 vCPUs (AMD EPYC).", "Together these used 1.8 vCPU-hours."]}}